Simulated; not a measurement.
{"material": "amorphous Tb₀.₆Hf₀.₄O₁.₇ on GaN", "family": "amorphous insulators on GaN and silicon carbide", "design": {"channel": "GaN", "host": "Tb", "guest": "Hf", "share": 0.4, "nitrogen": 0}, "what": "one periodic stack of partly crystallised Tb₀.₆Hf₀.₄O₁.₇ and GaN(0001), with two interfaces", "formula": "Ga120Hf16Tb24H18N120O77", "method": "Quenched from the melt with the learned potential PET-MAD, and partly relaxed in r²SCAN (our DFT code) with the channel's inner planes held. The barriers use this stack's line-up, HSE06 edges for the channel, and dielectric-dependent PBE0 edges for the vibrating glass. The channel is two mirrored halves, whose backs are capped with hydrogen and face each other across a gap.", "check_against_measurements": {"summary": "Barriers for holes were compared with 18 photoemission values from three groups, mostly of simple oxides on GaN. A change of insulator within one group's values was 0.63 eV off, against 1.03 eV for predicting no change, but among the metal oxides alone it was hardly better than predicting no change. Barriers for electrons failed the same check (1.6 eV off, no better than no change), and oxynitrides, the interface's own dipole and the other properties are unchecked.", "properties": {"barrier for holes": {"bar": "missed, with an error in a change of 0.63 eV, where 0.5 was allowed and predicting no change gives 1.03", "least_change_taken_as_resolved": "0.65 eV"}}, "failed": {"barrier for electrons": "an error in a change of 1.63 eV, against a bar of 0.50 and 1.60 for predicting no change"}}, "known_limit": "Against 12 measured cases on GaN and SiC, ten of this method's conduction edges were within about 0.8 eV, as often high as low. MgO's was about 3 eV too low, and that of an oxide of Al and Ti 1.5 eV too high. So a change in the barrier for electrons between insulators was no better than predicting none. Where our DFT code holds a lanthanide's 4f shell in the core, it uses pslibrary's PAW files with an added f projector. That projector was set by agreement with VASP, so a repeat in VASP isn't wholly independent.", "caveats": ["The learned potential treated Tb as Y. DFT has Tb with its 4f shell in the core, so the edges leave out any 4f levels.", "By our own rule, a cell is partly crystallised if its cations' strongest Bragg peak is over half a perfect crystal's. Glassy ones have 0.15 to 0.4 of it, and some lie between.", "The hybrid's gaps of these glasses can miss those of real films by about 2 eV either way. Silica's is 9.9 eV against a measured 8.9 (Afanas'ev and Stesmans, 2000), and MgO's barriers on GaN are 2.3 eV for holes and 0.1 for electrons, against a measured 1.2 and 2.8 (Supardan and colleagues, 2019)."], "quench_ps": 13.8, "partly_crystallised": true, "strongest_bragg_peak_of_the_cations": 0.577, "barriers_ev": {"electrons": 1.342, "holes": 1.407}, "r2scan_gap_at_one_k_point_ev": 2.413, "largest_force_left_ev_angstrom": 0.056, "structure_from_learned_potential": {"lattice_angstrom": [[9.567, 5.524, 0.0], [-9.567, 5.524, 0.0], [0.0, 0.0, 47.57]], "sites_fractional": [["Ga", 0.0066, 0.4977, 0.5917], ["Ga", 0.1698, 0.8396, 0.5874], ["Ga", 0.002, 0.9989, 0.5907], ["Ga", 0.1624, 0.3252, 0.5898], ["Ga", 0.3329, 0.6694, 0.5885], ["Ga", 0.3338, 0.1676, 0.587], ["Ga", 0.5023, 0.5034, 0.5892], ["Ga", 0.6706, 0.8349, 0.5888], ["Ga", 0.5046, 0.0036, 0.5901], ["Ga", 0.6647, 0.3319, 0.5931], ["Ga", 0.8413, 0.6671, 0.5908], ["Ga", 0.835, 0.1704, 0.5909], ["N", 0.167, 0.669, 0.5759], ["N", 0.3405, 0.0035, 0.5754], ["N", 0.1654, 0.1636, 0.5751], ["N", 0.3312, 0.4986, 0.5773], ["N", 0.5026, 0.8349, 0.5761], ["N", 0.5035, 0.3367, 0.5764], ["N", 0.6722, 0.6678, 0.5767], ["N", 0.8362, 0.0031, 0.5771], ["N", 0.6691, 0.1705, 0.5771], ["N", 0.8351, 0.4957, 0.5786], ["N", 0.9994, 0.8342, 0.5754], ["N", 0.0009, 0.3325, 0.576], ["Ga", 0.166, 0.6663, 0.5351], ["Ga", 0.3347, 0.0003, 0.5347], ["Ga", 0.1658, 0.166, 0.5347], ["Ga", 0.3327, 0.4993, 0.5356], ["Ga", 0.5005, 0.8339, 0.5351], ["Ga", 0.5017, 0.3341, 0.5353], ["Ga", 0.668, 0.6669, 0.5354], ["Ga", 0.8343, 0.0011, 0.5357], ["Ga", 0.6673, 0.1678, 0.5359], ["Ga", 0.8334, 0.4988, 0.5365], ["Ga", 0.9992, 0.8336, 0.535], ["Ga", 0.9998, 0.3334, 0.5354], ["N", 0.0, 0.5, 0.5218], ["N", 0.1667, 0.8333, 0.5218], ["N", 0.0, 0.0, 0.5218], ["N", 0.1667, 0.3333, 0.5218], ["N", 0.3333, 0.6667, 0.5218], ["N", 0.3333, 0.1667, 0.5218], ["N", 0.5, 0.5, 0.5218], ["N", 0.6667, 0.8333, 0.5218], ["N", 0.5, 0.0, 0.5218], ["N", 0.6667, 0.3333, 0.5218], ["N", 0.8333, 0.6667, 0.5218], ["N", 0.8333, 0.1667, 0.5218], ["Ga", 0.0, 0.5, 0.4806], ["Ga", 0.1667, 0.8333, 0.4806], ["Ga", 0.0, 0.0, 0.4806], ["Ga", 0.1667, 0.3333, 0.4806], ["Ga", 0.3333, 0.6667, 0.4806], ["Ga", 0.3333, 0.1667, 0.4806], ["Ga", 0.5, 0.5, 0.4806], ["Ga", 0.6667, 0.8333, 0.4806], ["Ga", 0.5, 0.0, 0.4806], ["Ga", 0.6667, 0.3333, 0.4806], ["Ga", 0.8333, 0.6667, 0.4806], ["Ga", 0.8333, 0.1667, 0.4806], ["N", 0.1667, 0.6667, 0.4672], ["N", 0.3333, 1.0, 0.4672], ["N", 0.1667, 0.1667, 0.4672], ["N", 0.3333, 0.5, 0.4672], ["N", 0.5, 0.8333, 0.4672], ["N", 0.5, 0.3333, 0.4672], ["N", 0.6667, 0.6667, 0.4672], ["N", 0.8333, 1.0, 0.4672], ["N", 0.6667, 0.1667, 0.4672], ["N", 0.8333, 0.5, 0.4672], ["N", 0.0, 0.8333, 0.4672], ["N", 1.0, 0.3333, 0.4672], ["Ga", 0.1667, 0.6667, 0.426], ["Ga", 0.3333, 1.0, 0.426], ["Ga", 0.1667, 0.1667, 0.426], ["Ga", 0.3333, 0.5, 0.426], ["Ga", 0.5, 0.8333, 0.426], ["Ga", 0.5, 0.3333, 0.426], ["Ga", 0.6667, 0.6667, 0.426], ["Ga", 0.8333, 1.0, 0.426], ["Ga", 0.6667, 0.1667, 0.426], ["Ga", 0.8333, 0.5, 0.426], ["Ga", 0.0, 0.8333, 0.426], ["Ga", 1.0, 0.3333, 0.426], ["N", 0.0, 0.5, 0.4126], ["N", 0.1667, 0.8333, 0.4126], ["N", 0.0, 0.0, 0.4126], ["N", 0.1667, 0.3333, 0.4126], ["N", 0.3333, 0.6667, 0.4126], ["N", 0.3333, 0.1667, 0.4126], ["N", 0.5, 0.5, 0.4126], ["N", 0.6667, 0.8333, 0.4126], ["N", 0.5, 0.0, 0.4126], ["N", 0.6667, 0.3333, 0.4126], ["N", 0.8333, 0.6667, 0.4126], ["N", 0.8333, 0.1667, 0.4126], ["Ga", 0.0, 0.5, 0.3714], ["Ga", 0.1667, 0.8333, 0.3714], ["Ga", 0.0, 0.0, 0.3714], ["Ga", 0.1667, 0.3333, 0.3714], ["Ga", 0.3333, 0.6667, 0.3714], ["Ga", 0.3333, 0.1667, 0.3714], ["Ga", 0.5, 0.5, 0.3714], ["Ga", 0.6667, 0.8333, 0.3714], ["Ga", 0.5, 0.0, 0.3714], ["Ga", 0.6667, 0.3333, 0.3714], ["Ga", 0.8333, 0.6667, 0.3714], ["Ga", 0.8333, 0.1667, 0.3714], ["N", 0.1667, 0.6667, 0.358], ["N", 0.3333, 1.0, 0.358], ["N", 0.1667, 0.1667, 0.358], ["N", 0.3333, 0.5, 0.358], ["N", 0.5, 0.8333, 0.358], ["N", 0.5, 0.3333, 0.358], ["N", 0.6667, 0.6667, 0.358], ["N", 0.8333, 1.0, 0.358], ["N", 0.6667, 0.1667, 0.358], ["N", 0.8333, 0.5, 0.358], ["N", 0.0, 0.8333, 0.358], ["N", 1.0, 0.3333, 0.358], ["H", 0.3333, 1.0, 0.3365], ["H", 0.1667, 0.1667, 0.3365], ["H", 0.3333, 0.5, 0.3365], ["H", 0.5, 0.8333, 0.3365], ["H", 0.6667, 0.6667, 0.3365], ["H", 0.6667, 0.1667, 0.3365], ["H", 0.8333, 0.5, 0.3365], ["H", 0.0, 0.8333, 0.3365], ["H", 1.0, 0.3333, 0.3365], ["Ga", 0.0014, 0.5025, 0.9999], ["Ga", 0.1746, 0.8314, 0.0012], ["Ga", 0.0037, 0.0017, 0.9991], ["Ga", 0.1682, 0.3353, 0.0006], ["Ga", 0.3362, 0.6624, 0.0003], ["Ga", 0.3319, 0.1638, 0.0011], ["Ga", 0.505, 0.4954, 0.0028], ["Ga", 0.6654, 0.8265, 0.9987], ["Ga", 0.5059, 0.0024, 0.9992], ["Ga", 0.6751, 0.3366, 0.0], ["Ga", 0.8411, 0.6724, 0.9993], ["Ga", 0.8353, 0.1676, 0.998], ["N", 0.1707, 0.6639, 0.014], ["N", 0.3385, 0.0006, 0.0136], ["N", 0.1666, 0.1673, 0.0137], ["N", 0.3365, 0.4981, 0.0141], ["N", 0.5025, 0.8328, 0.013], ["N", 0.5026, 0.3263, 0.0143], ["N", 0.6721, 0.6667, 0.0139], ["N", 0.8337, 0.9979, 0.0116], ["N", 0.6711, 0.1674, 0.0129], ["N", 0.8368, 0.5045, 0.0139], ["N", 0.0091, 0.8387, 0.0132], ["N", 1.0, 0.3333, 0.0132], ["Ga", 0.167, 0.6658, 0.0547], ["Ga", 0.3345, 0.0002, 0.0546], ["Ga", 0.1663, 0.1665, 0.0546], ["Ga", 0.3333, 0.4998, 0.0549], ["Ga", 0.5007, 0.8334, 0.0541], ["Ga", 0.5006, 0.3319, 0.0549], ["Ga", 0.6683, 0.6676, 0.0546], ["Ga", 0.8333, 0.9999, 0.0535], ["Ga", 0.6674, 0.1667, 0.0541], ["Ga", 0.8337, 0.5009, 0.0545], ["Ga", 0.0011, 0.8342, 0.0543], ["Ga", 0.9994, 0.3331, 0.0542], ["N", 0.0, 0.5, 0.0681], ["N", 0.1667, 0.8333, 0.0681], ["N", 0.0, 0.0, 0.0681], ["N", 0.1667, 0.3333, 0.0681], ["N", 0.3333, 0.6667, 0.0681], ["N", 0.3333, 0.1667, 0.0681], ["N", 0.5, 0.5, 0.0681], ["N", 0.6667, 0.8333, 0.0681], ["N", 0.5, 0.0, 0.0681], ["N", 0.6667, 0.3333, 0.0681], ["N", 0.8333, 0.6667, 0.0681], ["N", 0.8333, 0.1667, 0.0681], ["Ga", 0.0, 0.5, 0.1092], ["Ga", 0.1667, 0.8333, 0.1092], ["Ga", 0.0, 0.0, 0.1092], ["Ga", 0.1667, 0.3333, 0.1092], ["Ga", 0.3333, 0.6667, 0.1092], ["Ga", 0.3333, 0.1667, 0.1092], ["Ga", 0.5, 0.5, 0.1092], ["Ga", 0.6667, 0.8333, 0.1092], ["Ga", 0.5, 0.0, 0.1092], ["Ga", 0.6667, 0.3333, 0.1092], ["Ga", 0.8333, 0.6667, 0.1092], ["Ga", 0.8333, 0.1667, 0.1092], ["N", 0.1667, 0.6667, 0.1227], ["N", 0.3333, 1.0, 0.1227], ["N", 0.1667, 0.1667, 0.1227], ["N", 0.3333, 0.5, 0.1227], ["N", 0.5, 0.8333, 0.1227], ["N", 0.5, 0.3333, 0.1227], ["N", 0.6667, 0.6667, 0.1227], ["N", 0.8333, 1.0, 0.1227], ["N", 0.6667, 0.1667, 0.1227], ["N", 0.8333, 0.5, 0.1227], ["N", 0.0, 0.8333, 0.1227], ["N", 1.0, 0.3333, 0.1227], ["Ga", 0.1667, 0.6667, 0.1638], ["Ga", 0.3333, 1.0, 0.1638], ["Ga", 0.1667, 0.1667, 0.1638], ["Ga", 0.3333, 0.5, 0.1638], ["Ga", 0.5, 0.8333, 0.1638], ["Ga", 0.5, 0.3333, 0.1638], ["Ga", 0.6667, 0.6667, 0.1638], ["Ga", 0.8333, 1.0, 0.1638], ["Ga", 0.6667, 0.1667, 0.1638], ["Ga", 0.8333, 0.5, 0.1638], ["Ga", 0.0, 0.8333, 0.1638], ["Ga", 1.0, 0.3333, 0.1638], ["N", 0.0, 0.5, 0.1772], ["N", 0.1667, 0.8333, 0.1772], ["N", 0.0, 0.0, 0.1772], ["N", 0.1667, 0.3333, 0.1772], ["N", 0.3333, 0.6667, 0.1772], ["N", 0.3333, 0.1667, 0.1772], ["N", 0.5, 0.5, 0.1772], ["N", 0.6667, 0.8333, 0.1772], ["N", 0.5, 0.0, 0.1772], ["N", 0.6667, 0.3333, 0.1772], ["N", 0.8333, 0.6667, 0.1772], ["N", 0.8333, 0.1667, 0.1772], ["Ga", 0.0, 0.5, 0.2184], ["Ga", 0.1667, 0.8333, 0.2184], ["Ga", 0.0, 0.0, 0.2184], ["Ga", 0.1667, 0.3333, 0.2184], ["Ga", 0.3333, 0.6667, 0.2184], ["Ga", 0.3333, 0.1667, 0.2184], ["Ga", 0.5, 0.5, 0.2184], ["Ga", 0.6667, 0.8333, 0.2184], ["Ga", 0.5, 0.0, 0.2184], ["Ga", 0.6667, 0.3333, 0.2184], ["Ga", 0.8333, 0.6667, 0.2184], ["Ga", 0.8333, 0.1667, 0.2184], ["N", 0.1667, 0.6667, 0.2318], ["N", 0.3333, 1.0, 0.2318], ["N", 0.1667, 0.1667, 0.2318], ["N", 0.3333, 0.5, 0.2318], ["N", 0.5, 0.8333, 0.2318], ["N", 0.5, 0.3333, 0.2318], ["N", 0.6667, 0.6667, 0.2318], ["N", 0.8333, 1.0, 0.2318], ["N", 0.6667, 0.1667, 0.2318], ["N", 0.8333, 0.5, 0.2318], ["N", 0.0, 0.8333, 0.2318], ["N", 1.0, 0.3333, 0.2318], ["H", 0.3333, 1.0, 0.2533], ["H", 0.1667, 0.1667, 0.2533], ["H", 0.3333, 0.5, 0.2533], ["H", 0.5, 0.8333, 0.2533], ["H", 0.6667, 0.6667, 0.2533], ["H", 0.6667, 0.1667, 0.2533], ["H", 0.8333, 0.5, 0.2533], ["H", 0.0, 0.8333, 0.2533], ["H", 1.0, 0.3333, 0.2533], ["O", 0.3438, 0.6852, 0.6279], ["Tb", 0.0092, 0.4494, 0.7052], ["O", 0.6367, 0.0145, 0.8045], ["O", 0.0171, 0.1775, 0.9127], ["O", 0.1081, 0.5405, 0.7461], ["O", 0.8399, 0.1669, 0.9588], ["O", 0.4212, 0.9225, 0.7499], ["O", 0.6271, 0.3053, 0.6329], ["O", 0.191, 0.8739, 0.6785], ["O", 0.482, 0.7825, 0.9119], ["O", 0.3234, 0.1567, 0.7446], ["O", 0.8324, 0.8951, 0.8956], ["O", 0.0434, 0.2346, 0.7893], ["Hf", 0.187, 0.2054, 0.9359], ["O", 0.253, 0.6431, 0.864], ["Tb", 0.0698, 0.6534, 0.877], ["O", 0.1457, 0.9088, 0.8578], ["O", 0.6636, 0.8251, 0.6282], ["Tb", 0.2406, 0.2215, 0.7076], ["O", 0.4964, 0.7058, 0.7341], ["O", 0.4673, 0.1929, 0.8997], ["Tb", 0.1821, 0.1981, 0.8162], ["O", 0.3516, 0.3652, 0.9168], ["O", 0.3645, 0.1684, 0.6782], ["Tb", 0.7028, 0.6774, 0.6538], ["Tb", 0.5125, 0.8211, 0.7747], ["Hf", 0.1924, 0.0184, 0.6532], ["O", 0.1842, 0.8025, 0.7954], ["O", 0.8393, 0.1811, 0.6298], ["O", 0.9703, 0.9893, 0.8289], ["O", 0.6142, 0.4786, 0.6783], ["Hf", 0.5531, 0.1245, 0.8236], ["Hf", 0.3316, 0.0198, 0.8786], ["O", 0.8573, 0.5741, 0.7431], ["Hf", 0.4871, 0.5517, 0.7095], ["O", 0.8623, 0.6705, 0.6296], ["O", 0.4826, 0.1659, 0.7872], ["Tb", 0.2985, 0.8182, 0.7086], ["O", 0.1846, 0.0292, 0.796], ["Hf", 0.9762, 0.1449, 0.6545], ["O", 0.5104, 0.4753, 0.9653], ["Tb", 0.52, 0.5845, 0.8171], ["O", 0.1504, 0.8321, 0.7406], ["Hf", 0.4413, 0.7783, 0.8712], ["O", 0.3594, 0.3719, 0.7941], ["O", 0.0802, 0.0713, 0.6802], ["Tb", 0.8374, 0.0232, 0.7943], ["Tb", 0.5012, 0.6091, 0.936], ["O", 0.9576, 0.4702, 0.9037], ["Tb", 0.21, 0.4475, 0.7715], ["O", 0.3666, 0.6262, 0.7946], ["Tb", 0.7564, 0.6831, 0.8774], ["O", 0.3536, 0.4067, 0.6794], ["O", 0.1799, 0.0496, 0.9074], ["Tb", 0.0337, 0.0529, 0.8763], ["O", 0.7165, 0.3014, 0.8311], ["O", 0.9241, 0.5829, 0.6873], ["O", 0.0124, 0.0128, 0.9586], ["O", 0.3494, 0.661, 0.9609], ["Hf", 0.5063, 0.8299, 0.6484], ["O", 0.66, 0.8043, 0.9597], ["O", 0.3263, 0.1746, 0.6256], ["O", 0.5742, 0.4549, 0.7347], ["Tb", 0.0575, 0.6803, 0.6516], ["Hf", 0.4677, 0.3241, 0.7677], ["O", 0.5228, 0.6941, 0.6763], ["Hf", 0.7809, 0.4947, 0.8187], ["O", 0.0126, 0.0071, 0.6297], ["O", 0.3141, 0.411, 0.7357], ["O", 0.5566, 0.6994, 0.8581], ["O", 0.7601, 0.3135, 0.7001], ["Tb", 0.505, 0.3016, 0.94], ["O", 0.1943, 0.6172, 0.6841], ["Tb", 0.9979, 0.3512, 0.9356], ["O", 0.311, 0.1614, 0.9619], ["Hf", 0.0552, 0.8555, 0.8185], ["O", 0.27, 0.8458, 0.9048], ["O", 0.5111, 0.9319, 0.6853], ["O", 0.8817, 0.7043, 0.9615], ["O", 0.0533, 0.5092, 0.6291], ["Tb", 0.68, 0.1606, 0.6613], ["Hf", 0.7476, 0.484, 0.7078], ["Tb", 0.0672, 0.8631, 0.9367], ["O", 0.4691, 0.9665, 0.8574], ["O", 0.9126, 0.6626, 0.8444], ["Hf", 0.3675, 0.8299, 0.9411], ["O", 0.0598, 0.3127, 0.6821], ["Hf", 0.471, 0.3303, 0.6508], ["O", 0.6673, 0.7651, 0.7951], ["Tb", 0.232, 0.485, 0.6533], ["O", 0.9202, 0.749, 0.787], ["O", 0.4103, 0.1615, 0.8453], ["Tb", 0.6794, 0.8895, 0.71], ["Tb", 0.8387, 0.5311, 0.9344], ["O", 0.6915, 0.3512, 0.9612], ["O", 0.6432, 0.4924, 0.7893], ["O", 0.16, 0.3349, 0.9614], ["Tb", 0.7477, 0.6957, 0.7585], ["O", 0.7927, 0.0421, 0.6767], ["O", 0.5045, 0.9959, 0.9601], ["Tb", 0.4436, 0.3457, 0.8741], ["O", 0.1717, 0.8684, 0.625], ["O", 0.2204, 0.2491, 0.8597], ["Hf", 0.0318, 0.6523, 0.7672], ["O", 0.6235, 0.4986, 0.8469], ["O", 0.6369, 0.5247, 0.9099], ["Hf", 0.288, 0.9773, 0.7664], ["O", 0.993, 0.5057, 0.9617], ["O", 0.946, 0.7138, 0.9041], ["O", 0.5104, 0.5053, 0.6284], ["O", 0.7207, 0.7048, 0.7089], ["O", 0.1402, 0.2971, 0.6282], ["O", 0.5288, 0.0027, 0.629], ["Tb", 0.8164, 0.9826, 0.9364], ["O", 0.2047, 0.8266, 0.9625], ["O", 0.9446, 0.5132, 0.798], ["O", 0.766, 0.9341, 0.7524]]}, "structure_after_r2scan": {"lattice_angstrom": [[9.567, 5.524, 0.0], [-9.567, 5.524, 0.0], [0.0, 0.0, 47.57]], "sites_fractional": [["Ga", 0.0043, 0.4968, 0.5915], ["Ga", 0.1677, 0.8388, 0.5875], ["Ga", 0.9998, 0.9983, 0.5901], ["Ga", 0.1601, 0.3243, 0.5898], ["Ga", 0.3306, 0.6689, 0.588], ["Ga", 0.3317, 0.1667, 0.587], ["Ga", 0.4999, 0.5027, 0.5894], ["Ga", 0.6685, 0.8343, 0.5888], ["Ga", 0.5025, 0.0028, 0.5895], ["Ga", 0.6621, 0.3313, 0.593], ["Ga", 0.8385, 0.6666, 0.5908], ["Ga", 0.8329, 0.1702, 0.5905], ["N", 0.1647, 0.6686, 0.5758], ["N", 0.338, 0.0028, 0.5754], ["N", 0.1639, 0.1634, 0.575], ["N", 0.3292, 0.498, 0.5773], ["N", 0.501, 0.8343, 0.5759], ["N", 0.5014, 0.3362, 0.5765], ["N", 0.6697, 0.6671, 0.5768], ["N", 0.8338, 0.0026, 0.577], ["N", 0.6671, 0.1705, 0.5769], ["N", 0.833, 0.4953, 0.5786], ["N", 0.9975, 0.8334, 0.5754], ["N", 0.9994, 0.332, 0.5759], ["Ga", 0.1656, 0.6664, 0.5351], ["Ga", 0.3344, 0.0003, 0.5347], ["Ga", 0.1656, 0.1661, 0.5347], ["Ga", 0.3324, 0.4991, 0.5356], ["Ga", 0.5003, 0.8339, 0.535], ["Ga", 0.5014, 0.3341, 0.5354], ["Ga", 0.6678, 0.6668, 0.5355], ["Ga", 0.834, 0.0011, 0.5357], ["Ga", 0.6672, 0.168, 0.5358], ["Ga", 0.8331, 0.4988, 0.5366], ["Ga", 0.999, 0.8334, 0.535], ["Ga", 0.9998, 0.3334, 0.5354], ["N", 0.0, 0.5, 0.5218], ["N", 0.1667, 0.8333, 0.5218], ["N", 0.0, 0.0, 0.5218], ["N", 0.1667, 0.3333, 0.5218], ["N", 0.3333, 0.6667, 0.5218], ["N", 0.3333, 0.1667, 0.5218], ["N", 0.5, 0.5, 0.5218], ["N", 0.6667, 0.8333, 0.5218], ["N", 0.5, 0.0, 0.5218], ["N", 0.6667, 0.3333, 0.5218], ["N", 0.8333, 0.6667, 0.5218], ["N", 0.8333, 0.1667, 0.5218], ["Ga", 0.0, 0.5, 0.4806], ["Ga", 0.1667, 0.8333, 0.4806], ["Ga", 0.0, 0.0, 0.4806], ["Ga", 0.1667, 0.3333, 0.4806], ["Ga", 0.3333, 0.6667, 0.4806], ["Ga", 0.3333, 0.1667, 0.4806], ["Ga", 0.5, 0.5, 0.4806], ["Ga", 0.6667, 0.8333, 0.4806], ["Ga", 0.5, 0.0, 0.4806], ["Ga", 0.6667, 0.3333, 0.4806], ["Ga", 0.8333, 0.6667, 0.4806], ["Ga", 0.8333, 0.1667, 0.4806], ["N", 0.1667, 0.6667, 0.4672], ["N", 0.3333, 1.0, 0.4672], ["N", 0.1667, 0.1667, 0.4672], ["N", 0.3333, 0.5, 0.4672], ["N", 0.5, 0.8333, 0.4672], ["N", 0.5, 0.3333, 0.4672], ["N", 0.6667, 0.6667, 0.4672], ["N", 0.8333, 1.0, 0.4672], ["N", 0.6667, 0.1667, 0.4672], ["N", 0.8333, 0.5, 0.4672], ["N", 0.0, 0.8333, 0.4672], ["N", 1.0, 0.3333, 0.4672], ["Ga", 0.1667, 0.6667, 0.426], ["Ga", 0.3333, 1.0, 0.426], ["Ga", 0.1667, 0.1667, 0.426], ["Ga", 0.3333, 0.5, 0.426], ["Ga", 0.5, 0.8333, 0.426], ["Ga", 0.5, 0.3333, 0.426], ["Ga", 0.6667, 0.6667, 0.426], ["Ga", 0.8333, 1.0, 0.426], ["Ga", 0.6667, 0.1667, 0.426], ["Ga", 0.8333, 0.5, 0.426], ["Ga", 0.0, 0.8333, 0.426], ["Ga", 1.0, 0.3333, 0.426], ["N", 0.0, 0.5, 0.4126], ["N", 0.1667, 0.8333, 0.4126], ["N", 0.0, 0.0, 0.4126], ["N", 0.1667, 0.3333, 0.4126], ["N", 0.3333, 0.6667, 0.4126], ["N", 0.3333, 0.1667, 0.4126], ["N", 0.5, 0.5, 0.4126], ["N", 0.6667, 0.8333, 0.4126], ["N", 0.5, 0.0, 0.4126], ["N", 0.6667, 0.3333, 0.4126], ["N", 0.8333, 0.6667, 0.4126], ["N", 0.8333, 0.1667, 0.4126], ["Ga", 0.0, 0.5, 0.3714], ["Ga", 0.1667, 0.8333, 0.3714], ["Ga", 0.0, 0.0, 0.3714], ["Ga", 0.1667, 0.3333, 0.3714], ["Ga", 0.3333, 0.6667, 0.3714], ["Ga", 0.3333, 0.1667, 0.3714], ["Ga", 0.5, 0.5, 0.3714], ["Ga", 0.6667, 0.8333, 0.3714], ["Ga", 0.5, 0.0, 0.3714], ["Ga", 0.6667, 0.3333, 0.3714], ["Ga", 0.8333, 0.6667, 0.3714], ["Ga", 0.8333, 0.1667, 0.3714], ["N", 0.1667, 0.6667, 0.358], ["N", 0.3333, 1.0, 0.358], ["N", 0.1667, 0.1667, 0.358], ["N", 0.3333, 0.5, 0.358], ["N", 0.5, 0.8333, 0.358], ["N", 0.5, 0.3333, 0.358], ["N", 0.6667, 0.6667, 0.358], ["N", 0.8333, 1.0, 0.358], ["N", 0.6667, 0.1667, 0.358], ["N", 0.8333, 0.5, 0.358], ["N", 0.0, 0.8333, 0.358], ["N", 1.0, 0.3333, 0.358], ["H", 0.3333, 1.0, 0.3365], ["H", 0.1667, 0.1667, 0.3365], ["H", 0.3333, 0.5, 0.3365], ["H", 0.5, 0.8333, 0.3365], ["H", 0.6667, 0.6667, 0.3365], ["H", 0.6667, 0.1667, 0.3365], ["H", 0.8333, 0.5, 0.3365], ["H", 0.0, 0.8333, 0.3365], ["H", 1.0, 0.3333, 0.3365], ["Ga", 0.9983, 0.5032, 0.9999], ["Ga", 0.1713, 0.8318, 0.0016], ["Ga", 0.0002, 0.0017, 0.9992], ["Ga", 0.1651, 0.336, 0.0006], ["Ga", 0.333, 0.6633, 0.0002], ["Ga", 0.3281, 0.1638, 0.0011], ["Ga", 0.5023, 0.4959, 0.0025], ["Ga", 0.6616, 0.8253, 0.9991], ["Ga", 0.5026, 0.0024, 0.9994], ["Ga", 0.6714, 0.336, 1.0], ["Ga", 0.8381, 0.6724, 0.9996], ["Ga", 0.8321, 0.168, 0.9985], ["N", 0.168, 0.6642, 0.014], ["N", 0.3358, 0.0014, 0.0137], ["N", 0.1635, 0.1679, 0.0136], ["N", 0.3341, 0.499, 0.0138], ["N", 0.4995, 0.833, 0.013], ["N", 0.4993, 0.3264, 0.0141], ["N", 0.6693, 0.6661, 0.014], ["N", 0.8306, 0.9977, 0.0117], ["N", 0.668, 0.1674, 0.0131], ["N", 0.8335, 0.5042, 0.0139], ["N", 0.0063, 0.8391, 0.0133], ["N", 0.9974, 0.3341, 0.0132], ["Ga", 0.1667, 0.6658, 0.0548], ["Ga", 0.3343, 0.0004, 0.0546], ["Ga", 0.1659, 0.1667, 0.0546], ["Ga", 0.3331, 0.5, 0.0548], ["Ga", 0.5001, 0.8335, 0.0541], ["Ga", 0.5003, 0.3319, 0.0548], ["Ga", 0.6678, 0.6673, 0.0547], ["Ga", 0.8328, 0.9998, 0.0536], ["Ga", 0.6669, 0.1668, 0.0541], ["Ga", 0.8333, 0.5008, 0.0545], ["Ga", 0.0007, 0.8343, 0.0544], ["Ga", 0.9991, 0.3334, 0.0542], ["N", 0.0, 0.5, 0.0681], ["N", 0.1667, 0.8333, 0.0681], ["N", 0.0, 0.0, 0.0681], ["N", 0.1667, 0.3333, 0.0681], ["N", 0.3333, 0.6667, 0.0681], ["N", 0.3333, 0.1667, 0.0681], ["N", 0.5, 0.5, 0.0681], ["N", 0.6667, 0.8333, 0.0681], ["N", 0.5, 0.0, 0.0681], ["N", 0.6667, 0.3333, 0.0681], ["N", 0.8333, 0.6667, 0.0681], ["N", 0.8333, 0.1667, 0.0681], ["Ga", 0.0, 0.5, 0.1092], ["Ga", 0.1667, 0.8333, 0.1092], ["Ga", 0.0, 0.0, 0.1092], ["Ga", 0.1667, 0.3333, 0.1092], ["Ga", 0.3333, 0.6667, 0.1092], ["Ga", 0.3333, 0.1667, 0.1092], ["Ga", 0.5, 0.5, 0.1092], ["Ga", 0.6667, 0.8333, 0.1092], ["Ga", 0.5, 0.0, 0.1092], ["Ga", 0.6667, 0.3333, 0.1092], ["Ga", 0.8333, 0.6667, 0.1092], ["Ga", 0.8333, 0.1667, 0.1092], ["N", 0.1667, 0.6667, 0.1227], ["N", 0.3333, 1.0, 0.1227], ["N", 0.1667, 0.1667, 0.1227], ["N", 0.3333, 0.5, 0.1227], ["N", 0.5, 0.8333, 0.1227], ["N", 0.5, 0.3333, 0.1227], ["N", 0.6667, 0.6667, 0.1227], ["N", 0.8333, 1.0, 0.1227], ["N", 0.6667, 0.1667, 0.1227], ["N", 0.8333, 0.5, 0.1227], ["N", 0.0, 0.8333, 0.1227], ["N", 1.0, 0.3333, 0.1227], ["Ga", 0.1667, 0.6667, 0.1638], ["Ga", 0.3333, 1.0, 0.1638], ["Ga", 0.1667, 0.1667, 0.1638], ["Ga", 0.3333, 0.5, 0.1638], ["Ga", 0.5, 0.8333, 0.1638], ["Ga", 0.5, 0.3333, 0.1638], ["Ga", 0.6667, 0.6667, 0.1638], ["Ga", 0.8333, 1.0, 0.1638], ["Ga", 0.6667, 0.1667, 0.1638], ["Ga", 0.8333, 0.5, 0.1638], ["Ga", 0.0, 0.8333, 0.1638], ["Ga", 1.0, 0.3333, 0.1638], ["N", 0.0, 0.5, 0.1772], ["N", 0.1667, 0.8333, 0.1772], ["N", 0.0, 0.0, 0.1772], ["N", 0.1667, 0.3333, 0.1772], ["N", 0.3333, 0.6667, 0.1772], ["N", 0.3333, 0.1667, 0.1772], ["N", 0.5, 0.5, 0.1772], ["N", 0.6667, 0.8333, 0.1772], ["N", 0.5, 0.0, 0.1772], ["N", 0.6667, 0.3333, 0.1772], ["N", 0.8333, 0.6667, 0.1772], ["N", 0.8333, 0.1667, 0.1772], ["Ga", 0.0, 0.5, 0.2184], ["Ga", 0.1667, 0.8333, 0.2184], ["Ga", 0.0, 0.0, 0.2184], ["Ga", 0.1667, 0.3333, 0.2184], ["Ga", 0.3333, 0.6667, 0.2184], ["Ga", 0.3333, 0.1667, 0.2184], ["Ga", 0.5, 0.5, 0.2184], ["Ga", 0.6667, 0.8333, 0.2184], ["Ga", 0.5, 0.0, 0.2184], ["Ga", 0.6667, 0.3333, 0.2184], ["Ga", 0.8333, 0.6667, 0.2184], ["Ga", 0.8333, 0.1667, 0.2184], ["N", 0.1667, 0.6667, 0.2318], ["N", 0.3333, 1.0, 0.2318], ["N", 0.1667, 0.1667, 0.2318], ["N", 0.3333, 0.5, 0.2318], ["N", 0.5, 0.8333, 0.2318], ["N", 0.5, 0.3333, 0.2318], ["N", 0.6667, 0.6667, 0.2318], ["N", 0.8333, 1.0, 0.2318], ["N", 0.6667, 0.1667, 0.2318], ["N", 0.8333, 0.5, 0.2318], ["N", 0.0, 0.8333, 0.2318], ["N", 1.0, 0.3333, 0.2318], ["H", 0.3333, 1.0, 0.2533], ["H", 0.1667, 0.1667, 0.2533], ["H", 0.3333, 0.5, 0.2533], ["H", 0.5, 0.8333, 0.2533], ["H", 0.6667, 0.6667, 0.2533], ["H", 0.6667, 0.1667, 0.2533], ["H", 0.8333, 0.5, 0.2533], ["H", 0.0, 0.8333, 0.2533], ["H", 1.0, 0.3333, 0.2533], ["O", 0.3373, 0.6854, 0.6273], ["Tb", 0.9965, 0.4421, 0.7053], ["O", 0.6143, 0.0146, 0.8045], ["O", 0.0046, 0.1746, 0.9133], ["O", 0.0954, 0.5391, 0.7459], ["O", 0.8318, 0.1678, 0.9594], ["O", 0.4058, 0.9279, 0.7495], ["O", 0.6209, 0.305, 0.6328], ["O", 0.1806, 0.8705, 0.6787], ["O", 0.4749, 0.7903, 0.9118], ["O", 0.3021, 0.1536, 0.7437], ["O", 0.8139, 0.8927, 0.8959], ["O", 0.0262, 0.2321, 0.7905], ["Hf", 0.1756, 0.2037, 0.936], ["O", 0.2442, 0.6428, 0.8657], ["Tb", 0.0552, 0.6514, 0.8763], ["O", 0.1274, 0.9054, 0.8575], ["O", 0.6567, 0.8225, 0.628], ["Tb", 0.2227, 0.2207, 0.7069], ["O", 0.4704, 0.7078, 0.7323], ["O", 0.455, 0.1919, 0.8985], ["Tb", 0.1669, 0.1936, 0.8168], ["O", 0.34, 0.3642, 0.917], ["O", 0.353, 0.1689, 0.6782], ["Tb", 0.6966, 0.6778, 0.6548], ["Tb", 0.4965, 0.824, 0.7741], ["Hf", 0.1856, 0.0159, 0.6532], ["O", 0.167, 0.8007, 0.7956], ["O", 0.8339, 0.1808, 0.6294], ["O", 0.9502, 0.9833, 0.8295], ["O", 0.6067, 0.4758, 0.6785], ["Hf", 0.5287, 0.1241, 0.8228], ["Hf", 0.3142, 0.0184, 0.8784], ["O", 0.8429, 0.5704, 0.7428], ["Hf", 0.4752, 0.5544, 0.7097], ["O", 0.8541, 0.6688, 0.6295], ["O", 0.4563, 0.1671, 0.7868], ["Tb", 0.2879, 0.813, 0.709], ["O", 0.1528, 0.0206, 0.794], ["Hf", 0.969, 0.142, 0.6538], ["O", 0.5036, 0.4761, 0.965], ["Tb", 0.5034, 0.5855, 0.8171], ["O", 0.1326, 0.8264, 0.7404], ["Hf", 0.4313, 0.7823, 0.8713], ["O", 0.3404, 0.3715, 0.7951], ["O", 0.0673, 0.0632, 0.6795], ["Tb", 0.8178, 0.0231, 0.7952], ["Tb", 0.4919, 0.6088, 0.9353], ["O", 0.9444, 0.47, 0.9035], ["Tb", 0.1924, 0.4446, 0.7728], ["O", 0.3501, 0.6283, 0.7947], ["Tb", 0.7433, 0.6815, 0.8769], ["O", 0.3462, 0.4075, 0.6803], ["O", 0.1684, 0.0506, 0.9069], ["Tb", 0.0159, 0.05, 0.8765], ["O", 0.6921, 0.2997, 0.8303], ["O", 0.906, 0.5725, 0.6872], ["O", 0.0039, 0.012, 0.9588], ["O", 0.3415, 0.6629, 0.9607], ["Hf", 0.4992, 0.8287, 0.6477], ["O", 0.6507, 0.7997, 0.9603], ["O", 0.3217, 0.1735, 0.6255], ["O", 0.5638, 0.4575, 0.7343], ["Tb", 0.0459, 0.6756, 0.6518], ["Hf", 0.442, 0.3263, 0.7662], ["O", 0.5055, 0.6888, 0.6754], ["Hf", 0.7622, 0.4939, 0.8175], ["O", 0.0066, 0.006, 0.6291], ["O", 0.3096, 0.4087, 0.7382], ["O", 0.5427, 0.6992, 0.8585], ["O", 0.7479, 0.3026, 0.701], ["Tb", 0.4953, 0.2991, 0.9395], ["O", 0.1789, 0.6111, 0.6839], ["Tb", 0.9871, 0.3505, 0.9355], ["O", 0.3014, 0.16, 0.9618], ["Hf", 0.0353, 0.8514, 0.8184], ["O", 0.2531, 0.8468, 0.9056], ["O", 0.5008, 0.932, 0.6844], ["O", 0.8751, 0.7052, 0.9618], ["O", 0.0473, 0.5065, 0.629], ["Tb", 0.6707, 0.1568, 0.6608], ["Hf", 0.7323, 0.4701, 0.7083], ["Tb", 0.0602, 0.8624, 0.9364], ["O", 0.4505, 0.9669, 0.857], ["O", 0.8959, 0.6569, 0.844], ["Hf", 0.3578, 0.8311, 0.9411], ["O", 0.0548, 0.3063, 0.6827], ["Hf", 0.4646, 0.3293, 0.6508], ["O", 0.653, 0.7667, 0.795], ["Tb", 0.2279, 0.4866, 0.6532], ["O", 0.8988, 0.7362, 0.7878], ["O", 0.3829, 0.1581, 0.8444], ["Tb", 0.664, 0.893, 0.7099], ["Tb", 0.8271, 0.5309, 0.9344], ["O", 0.6826, 0.3481, 0.9612], ["O", 0.6218, 0.4918, 0.7885], ["O", 0.1512, 0.3342, 0.9616], ["Tb", 0.7309, 0.6902, 0.7584], ["O", 0.7831, 0.0383, 0.6756], ["O", 0.496, 0.9956, 0.9603], ["Tb", 0.4264, 0.3456, 0.8738], ["O", 0.1662, 0.8661, 0.6251], ["O", 0.2009, 0.2502, 0.8604], ["Hf", 0.0165, 0.6481, 0.7672], ["O", 0.6087, 0.4987, 0.8463], ["O", 0.6245, 0.5221, 0.9095], ["Hf", 0.2674, 0.9766, 0.7657], ["O", 0.9855, 0.5074, 0.9618], ["O", 0.9328, 0.7141, 0.9038], ["O", 0.5034, 0.504, 0.6286], ["O", 0.7016, 0.7089, 0.7091], ["O", 0.1352, 0.2957, 0.6282], ["O", 0.5224, 0.0011, 0.6283], ["Tb", 0.8042, 0.9806, 0.9371], ["O", 0.1971, 0.8267, 0.9631], ["O", 0.9253, 0.5053, 0.7974], ["O", 0.7419, 0.9373, 0.753]]}, "definitions": "The barrier for holes is the channel's valence edge less the insulator's, and that for electrons is the insulator's conduction edge less the channel's. By our own rule, the glass's valence edge passes over one filled level for every 20 anions, which in oxides usually puts it 0.2 to 0.7 eV under the highest, and with nitrogen can put it further. Its conduction edge passes over up to as many empty levels that are spread over fewer than ten atoms.", "run_times": ["r²SCAN and HSE06 on the channel's crystal in our DFT code (4 atoms): 11 s on 16 vCPUs (Intel Xeon).", "melt, quench and vibrations of the glass with PET-MAD, 6 runs (100 atoms): 2,439 to 3,209 s each on 4 vCPUs (AMD EPYC).", "r²SCAN relaxation of the glass in our DFT code, 6 runs (100 atoms): 208 to 530 s each on 16 vCPUs (AMD EPYC, Intel Xeon).", "levels of the glass in our DFT code, once with HSE06 and twice with dielectric-dependent PBE0, 6 runs (100 atoms): 342 to 630 s each on 16 vCPUs (AMD EPYC).", "melt and quench of the insulator on the channel with PET-MAD, 10 runs (285 atoms): 802 to 1,976 s each on 16 vCPUs (AMD EPYC, Intel Xeon).", "r²SCAN relaxation of the stack in our DFT code, 10 runs (375 atoms): 409 to 925 s each on 16 vCPUs (AMD EPYC, Intel Xeon)."]}